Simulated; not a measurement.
{"formula": "Sr3Ta2O8", "space_group": "R-3m", "property": "electric field gradients and quadrupole couplings", "method": {"name": "r²SCAN", "program": "dft", "known_error": "In our tests on 74 crystals, 83 quadrupole couplings of various elements lay typically 10% from the measured ones, and within 25% four times in five, though small ones can be far off."}, "notes": ["The gradients are for atoms at rest. Vzz is the tensor's principal value of largest size. A coupling is the size of eQVzz/h, for the isotope's tabulated quadrupole moment Q (Stone, IAEA, INDC(NDS)-0833, 2021). A site's number counts its element's sites in the structure's order.", "Spin–orbit coupling is left out, which can move the gradients at and beside Ta. In our tests it moved some heavy elements' by next to nothing, and Bi's in Bi₂Se₃ by over half.", "The remaining notes are on the crystal's structure and ground state.", "In a wide-gap oxide of Ti, V, Nb, Ta, Mo or W, the gap in r²SCAN is typically 0 to 15% below the measured edge of absorption, by our tests."], "caution": "Some of these results are doubtful; see the notes after them.", "structure": {"cell": {"a": 5.939, "c": 20.08}, "sites": [["Sr", "3a", 0, 0, 0], ["Sr", "6c", 0, 0, 0.1941], ["Ta", "6c", 0, 0, 0.4039], ["O", "6c", 0, 0, 0.3127], ["O", "18h", 0.1631, 0.8369, 0.1007]], "relaxed_in": "r²SCAN", "starting_structure": "a calculated one from the Alexandria database"}, "values": {"sites": {"Sr1": {"Vzz_1e21_V_per_m2": -12.6, "asymmetry": 0.0, "isotope": "87Sr", "quadrupole_coupling_size_MHz": 92.7, "highest_NQR_line_MHz": 15.5}, "Sr2": {"Vzz_1e21_V_per_m2": -15.8, "asymmetry": 0.0, "isotope": "87Sr", "quadrupole_coupling_size_MHz": 116, "highest_NQR_line_MHz": 19.4}, "Ta": {"Vzz_1e21_V_per_m2": 0.83, "asymmetry": 0.0, "isotope": "181Ta", "quadrupole_coupling_size_MHz": 63.7, "highest_NQR_line_MHz": 13.6}, "O1": {"Vzz_1e21_V_per_m2": -1.17, "asymmetry": 0.0, "Vzz_axis": "along c (towards a neighbouring Ta)", "isotope": "17O", "quadrupole_coupling_size_MHz": 0.727, "highest_NQR_line_MHz": 0.218}, "O2": {"Vzz_1e21_V_per_m2": 1.11, "asymmetry": 0.92, "Vzz_axis": "at right angles to c", "isotope": "17O", "quadrupole_coupling_size_MHz": 0.687, "highest_NQR_line_MHz": 0.184}}}, "ground_state": {"method": "r²SCAN", "program": "dft", "energy_above_hull_meV_per_atom": 95, "magnetic_order": "none"}, "notes_on_the_results": {"notes": ["By Löwdin's projections, O1's p orbital along the axis of Vzz holds 1.61 electrons, and the two across it 1.66 each on average; O2's p orbital along the axis of Vzz holds 1.65 electrons, and the two across it 1.64 each on average. These counts move charge from anions to cations, so they compare only between sites with like neighbours, and to about 0.03 electron. In our tests an imbalance of under 0.2 electron followed the gradient poorly.", "Where the asymmetry is near 1, Vzz's sign and axis say little.", "The remaining notes are on the crystal's structure and ground state.", "Another structure of this formula, one from the Materials Project in space group C2/c, lies 27 meV per atom below the crystal."]}, "run_times": {"this_property": ["r²SCAN single point with electric field gradients (13 atoms, 200 k-points): 11 s on 4 vCPUs (AMD EPYC).", "r²SCAN single point (13 atoms, 200 k-points): 12 s on 4 vCPUs (AMD EPYC).", "Together these used 92 vCPU-seconds."]}}